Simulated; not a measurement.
{"formula": "Cs4SnCl6", "space_group": "R-3c", "property": "Mössbauer parameters", "of": {"nucleus": "119Sn"}, "method": {"name": "r²SCAN+rVV10", "program": "dft", "known_error": "In our tests its isomer shifts missed 27 measured ones by 0.12 mm/s on average, and its splittings were typically a quarter off, and too large for tin(II)."}, "notes": ["The parameters are for atoms at rest. Velocities are for the γ ray of 23.87 keV. The splitting has the sign of eQVzz, for the excited level's tabulated quadrupole moment Q of −132 mb (Stone, IAEA, INDC(NDS)-0833, 2021).", "The isomer shift is against CaSnO₃ or SnO₂, from the density at the nucleus by a straight line that is fitted to the measured shifts of 27 sites. How well it ranks similar crystals hasn't been tested.", "Spin–orbit coupling is left out, which can move the gradients at and beside Sn. In our tests it moved some heavy elements' by next to nothing, and Bi's in Bi₂Se₃ by over half.", "The remaining notes are on the crystal's structure and ground state.", "The gap of a halide in r²SCAN+rVV10 is typically 25 to 35% too narrow, by our tests."], "structure": {"cell": {"a": 12.987, "c": 16.548}, "sites": [["Cs", "6a", 0, 0, 0.25], ["Cs", "18e", 0.3731, 0, 0.25], ["Sn", "6b", 0, 0, 0], ["Cl", "36f", 0.0269, 0.1908, 0.3999]], "relaxed_in": "r²SCAN+rVV10", "starting_structure": "a calculated one from the Alexandria database"}, "values": {"sites": {"Sn": {"isomer_shift_mm_per_s": 4.34, "quadrupole_splitting_mm_per_s": 0.04, "Vzz_1e21_V_per_m2": -0.44, "asymmetry": 0, "Vzz_axis": "along c"}}}, "ground_state": {"method": "r²SCAN+rVV10", "program": "dft", "energy_above_hull_meV_per_atom": 10, "magnetic_order": "none"}, "notes_on_the_results": {"notes": ["By Löwdin's projections, Sn's valence shell holds 1.90 s and 1.33 p electrons, of which the p orbital along the axis of Vzz holds 0.45 electrons, and the two across it 0.44 each on average. These counts move charge from anions to cations, so they compare only between sites with like neighbours, and to about 0.03 electron. In our tests an imbalance of under 0.2 electron followed the gradient poorly. In a few test crystals an s electron was worth about +3.6 mm/s of shift, and a p electron −0.4."]}, "run_times": {"this_property": ["r²SCAN+rVV10 single point with electric field gradients (22 atoms, 54 k-points): 13 s on 16 vCPUs (Intel Xeon).", "r²SCAN+rVV10 single point (22 atoms, 54 k-points): 21 s on 16 vCPUs (Intel Xeon).", "Together these used 9.1 vCPU-minutes."]}}